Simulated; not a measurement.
{"material": "amorphous Al₀.₆Ge₀.₄O₁.₇ on Si", "family": "amorphous insulators on silicon, germanium and other cubic channels", "design": {"channel": "Si", "host": "Al", "guest": "Ge", "share": 0.4, "nitrogen": 0}, "what": "one periodic stack of amorphous Al₀.₆Ge₀.₄O₁.₇ and Si(001), with two interfaces", "formula": "Al30Ge20O101Si88", "method": "A stack is periodic, with two abrupt interfaces on Si(001), and has no native oxide, interlayer, hydrogen or fixed charge. The insulator has just enough extra anions to take the electrons of the faces' cut bonds. The insulator was melted and quenched between the faces by the learned potential PET-MAD, with every mass set to 25 u, under restraints that keep the channel whole, its back bonds free of anions, the anions apart and the film unpolarised. Then r²SCAN relaxed it for up to about eight steps at one k-point, with the channel's inner planes held, and lined up the two sides by the potentials at their atoms. The insulator's edges are medians over 6 cells of the glass alone, which PET-MAD quenched and r²SCAN relaxed. They are from PBE0 with 1/ε∞ of exact exchange, in one snapshot of PET-MAD's zero-point and 300 K vibrations. The channel's edges are HSE06's at r²SCAN's lattice, with the valence edge raised as spin–orbit coupling raises r²SCAN's. The code is our DFT code, but for the channel's lattice and spin–orbit shift and the glass's ε∞, which are VASP's.", "check_against_measurements": {"summary": "This method failed its check, against internal photoemission from one group on 12 channels and photoemission from seven groups on silicon. Between channels, a change in the insulator's conduction edge over the channel's valence edge was 0.68 eV off (root mean square), where 0.5 was allowed and predicting no change gives 0.70. A change of insulator was 0.69 eV off for electrons, against 0.64, and 0.87 for holes, against 0.92. Without silica, both were about twice as far off as predicting no change. Against internal photoemission, the conduction edges of insulators other than silica lay 0.5 eV too low on silicon, on average, and 0.5 eV too high on germanium. Barriers for holes were 0.7 eV too high on average, and Al₂O₃'s and HfO₂'s on silicon 0.9 to 2.3 eV too high. Nine of the alloy channels weren't compared, SiGe among them. The channel's gap, which the barrier for electrons subtracts, is unchecked, as are the density, the permittivity and the bonds.", "properties": {}}, "caveats": ["The potential feels no long-range field, and it sets where the ions near the interface end up, and so the interface's dipole. Melting eight pairs again in r²SCAN moved their mean barriers by up to 0.7 eV, and the standard errors leave that out.", "A stack has a gap if r²SCAN gives it over 0.3 eV at its one k-point. The others are averaged in, and the mean is unsound if they are the majority.", "By our own rule, a cell is partly crystallised if its cations' strongest Bragg peak is over half a perfect crystal's. Glassy ones have 0.15 to 0.4 of it, and some lie between.", "The hybrid's gaps of these glasses can miss those of real films by about 2 eV either way. Silica's is 9.9 eV against a measured 8.9 (Afanas'ev and Stesmans, 2000)."], "why_null": "On silicon, melts by this potential put the conduction edges of Al₂O₃, AlN and ZrO₂ 0.9 to 1.7 eV below those from internal photoemission, so such melts' barriers are left null where the cations are mostly Al or mostly Zr.", "against_photoemission": "This very pair wasn't compared. In the check's Al₂O₃ on Si, the insulator's conduction edge over the channel's valence edge is 1.37 eV below the median of 4 series of measurements (whose values span 0.6 eV), and the barrier for holes is 1.87 eV above the median of 6 series of measurements (whose values span 1.0 eV). This design may miss by another amount.", "this_stack": {"electron_barrier_ev": null, "hole_barrier_ev": null, "r2scan_gap_at_one_k_point_ev": 0.023}, "mean_of_all_stacks": {"electron_barrier_ev": null, "hole_barrier_ev": null, "percent_with_a_gap": 0.0}, "partly_crystallised": false, "strongest_bragg_peak_of_the_cations": 0.165, "mean_atom_of_the_channel_faces": {"bonds_to_insulator_anions": 2.062, "bonds_to_insulator_cations": 0.0, "bonds_along_the_face": 0.0, "share_with_under_four_bonds": 0.0}, "largest_force_left_ev_angstrom": 0.064, "quench_ps": 14.7, "structure_from_learned_potential": {"lattice_angstrom": [[10.88, 0.0, 0.0], [0.0, 10.88, 0.0], [0.0, 0.0, 32.566]], "sites_fractional": [["Si", 0.0194, 0.0081, 0.4153], ["Si", 0.2152, 0.2255, 0.4257], ["Si", 0.9734, 0.466, 0.4182], ["Si", 0.27, 0.7685, 0.4174], ["Si", 0.4756, 0.9767, 0.4218], ["Si", 0.7544, 0.2683, 0.4205], ["Si", 0.5115, 0.5191, 0.4163], ["Si", 0.7214, 0.7223, 0.4169], ["Si", 0.1209, 0.3651, 0.3773], ["Si", 0.3692, 0.1257, 0.3811], ["Si", 0.1294, 0.8732, 0.3738], ["Si", 0.3719, 0.6253, 0.3747], ["Si", 0.62, 0.3739, 0.376], ["Si", 0.8669, 0.1215, 0.379], ["Si", 0.6179, 0.8727, 0.3771], ["Si", 0.8732, 0.6194, 0.3774], ["Si", 0.9946, 0.2442, 0.3349], ["Si", 0.2533, 0.0029, 0.3344], ["Si", 0.9982, 0.7466, 0.3352], ["Si", 0.245, 0.4955, 0.3355], ["Si", 0.4946, 0.2463, 0.3361], ["Si", 0.7464, 0.9973, 0.3356], ["Si", 0.4978, 0.7491, 0.3334], ["Si", 0.748, 0.498, 0.3342], ["Si", 0.125, 0.125, 0.2923], ["Si", 0.375, 0.375, 0.2923], ["Si", 0.125, 0.625, 0.2923], ["Si", 0.375, 0.875, 0.2923], ["Si", 0.625, 0.125, 0.2923], ["Si", 0.875, 0.375, 0.2923], ["Si", 0.625, 0.625, 0.2923], ["Si", 0.875, 0.875, 0.2923], ["Si", 0.0, 0.0, 0.2506], ["Si", 0.25, 0.25, 0.2506], ["Si", 0.0, 0.5, 0.2506], ["Si", 0.25, 0.75, 0.2506], ["Si", 0.5, 0.0, 0.2506], ["Si", 0.75, 0.25, 0.2506], ["Si", 0.5, 0.5, 0.2506], ["Si", 0.75, 0.75, 0.2506], ["Si", 0.125, 0.375, 0.2088], ["Si", 0.375, 0.125, 0.2088], ["Si", 0.125, 0.875, 0.2088], ["Si", 0.375, 0.625, 0.2088], ["Si", 0.625, 0.375, 0.2088], ["Si", 0.875, 0.125, 0.2088], ["Si", 0.625, 0.875, 0.2088], ["Si", 0.875, 0.625, 0.2088], ["Si", 0.0, 0.25, 0.167], ["Si", 0.25, 0.0, 0.167], ["Si", 0.0, 0.75, 0.167], ["Si", 0.25, 0.5, 0.167], ["Si", 0.5, 0.25, 0.167], ["Si", 0.75, 0.0, 0.167], ["Si", 0.5, 0.75, 0.167], ["Si", 0.75, 0.5, 0.167], ["Si", 0.125, 0.125, 0.1253], ["Si", 0.375, 0.375, 0.1253], ["Si", 0.125, 0.625, 0.1253], ["Si", 0.375, 0.875, 0.1253], ["Si", 0.625, 0.125, 0.1253], ["Si", 0.875, 0.375, 0.1253], ["Si", 0.625, 0.625, 0.1253], ["Si", 0.875, 0.875, 0.1253], ["Si", 0.0026, 0.9971, 0.0826], ["Si", 0.2517, 0.2555, 0.084], ["Si", 0.9947, 0.5021, 0.0826], ["Si", 0.2548, 0.7521, 0.0826], ["Si", 0.4932, 0.0062, 0.0815], ["Si", 0.7551, 0.2495, 0.0845], ["Si", 0.4976, 0.503, 0.0831], ["Si", 0.7487, 0.7539, 0.0821], ["Si", 0.1313, 0.3832, 0.0432], ["Si", 0.3818, 0.1506, 0.0387], ["Si", 0.14, 0.8857, 0.0396], ["Si", 0.3831, 0.6343, 0.0405], ["Si", 0.6332, 0.3797, 0.0448], ["Si", 0.882, 0.1286, 0.0421], ["Si", 0.6217, 0.8815, 0.0406], ["Si", 0.8742, 0.6301, 0.0386], ["Si", 0.0308, 0.236, 0.0019], ["Si", 0.2464, 0.0415, 0.9969], ["Si", 0.0274, 0.7408, 0.0012], ["Si", 0.2316, 0.5315, 0.0003], ["Si", 0.5334, 0.2636, 0.9948], ["Si", 0.7244, 0.042, 0.0006], ["Si", 0.5784, 0.7354, 0.9863], ["Si", 0.7322, 0.5088, 0.9979], ["Al", 0.2183, 0.3638, 0.6279], ["Al", 0.9483, 0.6795, 0.5513], ["O", 0.9124, 0.156, 0.6757], ["Al", 0.3528, 0.7878, 0.792], ["O", 0.3022, 0.9986, 0.6718], ["O", 0.7786, 0.3325, 0.553], ["O", 0.5227, 0.2485, 0.6949], ["O", 0.4181, 0.9523, 0.5489], ["Al", 0.7342, 0.4883, 0.5471], ["Al", 0.3004, 0.1269, 0.6273], ["Ge", 0.238, 0.0054, 0.7274], ["O", 0.5067, 0.9312, 0.8884], ["O", 0.0583, 0.4696, 0.8234], ["O", 0.0403, 0.2074, 0.8388], ["O", 0.0686, 0.37, 0.9054], ["O", 0.8208, 0.0825, 0.5961], ["O", 0.437, 0.4697, 0.4559], ["O", 0.5312, 0.0256, 0.4641], ["Al", 0.8393, 0.0497, 0.6477], ["Ge", 0.8935, 0.7319, 0.6485], ["Ge", 0.9103, 0.3903, 0.9243], ["O", 0.1228, 0.5429, 0.7311], ["Ge", 0.5795, 0.1675, 0.6543], ["Ge", 0.6069, 0.4347, 0.7835], ["O", 0.9484, 0.9295, 0.8127], ["O", 0.6201, 0.1128, 0.5471], ["Ge", 0.3526, 0.6256, 0.6351], ["Al", 0.5625, 0.4896, 0.9317], ["O", 0.4336, 0.5274, 0.8981], ["Ge", 0.8925, 0.1522, 0.866], ["Al", 0.2781, 0.4864, 0.9061], ["Al", 0.677, 0.9683, 0.7201], ["O", 0.1127, 0.2767, 0.7372], ["Ge", 0.8605, 0.8827, 0.4859], ["Al", 0.9203, 0.8778, 0.8645], ["O", 0.8323, 0.9528, 0.7381], ["O", 0.4697, 0.092, 0.6203], ["O", 0.8625, 0.3693, 0.4296], ["Al", 0.097, 0.8895, 0.7948], ["O", 0.09, 0.0267, 0.7083], ["O", 0.9415, 0.0191, 0.8902], ["Ge", 0.4004, 0.8924, 0.926], ["Al", 0.0928, 0.1827, 0.7845], ["O", 0.7635, 0.4521, 0.9521], ["O", 0.6867, 0.8294, 0.8205], ["Al", 0.5393, 0.9964, 0.5782], ["Al", 0.3661, 0.3165, 0.828], ["O", 0.8855, 0.5381, 0.5317], ["O", 0.2152, 0.9934, 0.6025], ["O", 0.1299, 0.8021, 0.6766], ["O", 0.9701, 0.8064, 0.9618], ["O", 0.0354, 0.502, 0.4606], ["O", 0.45, 0.7235, 0.835], ["O", 0.7856, 0.1119, 0.8289], ["Al", 0.1901, 0.7153, 0.7247], ["O", 0.682, 0.0469, 0.6709], ["O", 0.782, 0.995, 0.9585], ["O", 0.3129, 0.6481, 0.7649], ["Al", 0.7482, 0.6945, 0.7995], ["O", 0.5122, 0.6384, 0.6349], ["O", 0.3128, 0.6374, 0.6879], ["O", 0.7735, 0.6834, 0.7467], ["O", 0.3782, 0.3479, 0.5332], ["O", 0.0977, 0.6192, 0.5322], ["O", 0.5202, 0.3453, 0.9534], ["Ge", 0.012, 0.4924, 0.6921], ["Al", 0.5438, 0.8607, 0.8419], ["O", 0.809, 0.7989, 0.8953], ["Ge", 0.2353, 0.2683, 0.5278], ["O", 0.2135, 0.7031, 0.458], ["O", 0.3434, 0.0059, 0.9599], ["O", 0.6343, 0.579, 0.809], ["O", 0.2757, 0.3508, 0.8725], ["O", 0.6867, 0.2279, 0.4619], ["Al", 0.0138, 0.594, 0.8576], ["O", 0.6177, 0.6191, 0.4289], ["O", 0.1327, 0.1363, 0.9834], ["O", 0.5911, 0.5762, 0.9808], ["O", 0.7709, 0.772, 0.4604], ["O", 0.9157, 0.5457, 0.9015], ["O", 0.7827, 0.0152, 0.4935], ["Ge", 0.1151, 0.349, 0.8544], ["O", 0.4481, 0.9307, 0.8012], ["O", 0.9638, 0.7038, 0.6036], ["O", 0.2653, 0.8315, 0.9094], ["O", 0.7209, 0.6202, 0.5804], ["O", 0.1145, 0.1145, 0.4307], ["O", 0.4567, 0.191, 0.8163], ["Al", 0.6496, 0.0975, 0.4905], ["O", 0.1837, 0.5931, 0.879], ["O", 0.1256, 0.6332, 0.9884], ["O", 0.0592, 0.804, 0.7499], ["O", 0.3607, 0.6151, 0.525], ["Al", 0.3707, 0.2629, 0.7092], ["O", 0.3581, 0.1206, 0.7406], ["O", 0.2166, 0.1049, 0.5227], ["O", 0.2174, 0.8142, 0.8213], ["O", 0.3396, 0.4056, 0.7345], ["Ge", 0.4764, 0.0781, 0.7805], ["O", 0.9123, 0.8163, 0.5296], ["Ge", 0.2633, 0.9738, 0.5476], ["O", 0.7173, 0.7517, 0.9697], ["O", 0.4628, 0.4439, 0.8191], ["O", 0.4719, 0.7758, 0.9549], ["Al", 0.0282, 0.4771, 0.5127], ["O", 0.8367, 0.2827, 0.8912], ["O", 0.6189, 0.0684, 0.7574], ["Al", 0.5141, 0.5776, 0.8512], ["Al", 0.7893, 0.6388, 0.8847], ["Al", 0.9587, 0.2393, 0.7168], ["Al", 0.3926, 0.5618, 0.7281], ["O", 0.0889, 0.4295, 0.6507], ["Al", 0.983, 0.9051, 0.7127], ["Ge", 0.6557, 0.6928, 0.7118], ["O", 0.9482, 0.6399, 0.6872], ["O", 0.2209, 0.308, 0.8009], ["Ge", 0.2273, 0.6945, 0.5114], ["O", 0.2462, 0.2812, 0.4696], ["O", 0.6233, 0.1455, 0.9873], ["Ge", 0.2291, 0.8775, 0.6432], ["O", 0.1947, 0.842, 0.5296], ["O", 0.303, 0.7658, 0.6136], ["O", 0.5882, 0.8366, 0.7136], ["O", 0.0347, 0.7618, 0.8661], ["O", 0.9467, 0.3147, 0.9706], ["O", 0.1022, 0.3545, 0.5343], ["Al", 0.8477, 0.0385, 0.7858], ["O", 0.8599, 0.6402, 0.8343], ["O", 0.3139, 0.487, 0.6153], ["Ge", 0.4423, 0.4777, 0.5101], ["O", 0.2915, 0.8574, 0.7415], ["O", 0.1677, 0.0363, 0.7824], ["O", 0.8995, 0.8927, 0.663], ["O", 0.7282, 0.7053, 0.658], ["O", 0.9069, 0.3928, 0.713], ["O", 0.9824, 0.9171, 0.4525], ["O", 0.5517, 0.5724, 0.7233], ["O", 0.9382, 0.1598, 0.7652], ["O", 0.6165, 0.8671, 0.5979], ["Ge", 0.7322, 0.2027, 0.5773], ["Al", 0.8237, 0.848, 0.9468], ["Ge", 0.6308, 0.7135, 0.6098], ["O", 0.2837, 0.2495, 0.6647], ["Al", 0.1952, 0.7538, 0.8718], ["O", 0.2737, 0.4686, 0.9585], ["O", 0.2422, 0.2419, 0.5912], ["O", 0.6438, 0.5733, 0.89], ["Al", 0.1826, 0.4108, 0.7577], ["O", 0.594, 0.4921, 0.5225], ["O", 0.6552, 0.2636, 0.621], ["O", 0.3716, 0.871, 0.4323]]}, "structure_after_r2scan": {"lattice_angstrom": [[10.88, 0.0, 0.0], [0.0, 10.88, 0.0], [0.0, 0.0, 32.566]], "sites_fractional": [["Si", 0.0213, 0.0081, 0.4151], ["Si", 0.2167, 0.2242, 0.4232], ["Si", 0.9747, 0.465, 0.4172], ["Si", 0.2726, 0.7688, 0.416], ["Si", 0.4769, 0.9747, 0.4208], ["Si", 0.7573, 0.2689, 0.4196], ["Si", 0.515, 0.5197, 0.4155], ["Si", 0.7221, 0.7226, 0.4166], ["Si", 0.1219, 0.3655, 0.3764], ["Si", 0.3712, 0.1249, 0.3808], ["Si", 0.1297, 0.8726, 0.3736], ["Si", 0.3734, 0.6243, 0.3744], ["Si", 0.622, 0.3738, 0.3756], ["Si", 0.868, 0.1204, 0.379], ["Si", 0.6194, 0.8723, 0.3767], ["Si", 0.8742, 0.6201, 0.3776], ["Si", 0.9949, 0.2438, 0.3349], ["Si", 0.2536, 0.0027, 0.3343], ["Si", 0.9983, 0.7467, 0.3349], ["Si", 0.2459, 0.4958, 0.335], ["Si", 0.4956, 0.2467, 0.3358], ["Si", 0.747, 0.9976, 0.3354], ["Si", 0.4985, 0.7492, 0.3334], ["Si", 0.749, 0.4987, 0.3342], ["Si", 0.125, 0.125, 0.2923], ["Si", 0.375, 0.375, 0.2923], ["Si", 0.125, 0.625, 0.2923], ["Si", 0.375, 0.875, 0.2923], ["Si", 0.625, 0.125, 0.2923], ["Si", 0.875, 0.375, 0.2923], ["Si", 0.625, 0.625, 0.2923], ["Si", 0.875, 0.875, 0.2923], ["Si", 0.0, 0.0, 0.2506], ["Si", 0.25, 0.25, 0.2506], ["Si", 0.0, 0.5, 0.2506], ["Si", 0.25, 0.75, 0.2506], ["Si", 0.5, 0.0, 0.2506], ["Si", 0.75, 0.25, 0.2506], ["Si", 0.5, 0.5, 0.2506], ["Si", 0.75, 0.75, 0.2506], ["Si", 0.125, 0.375, 0.2088], ["Si", 0.375, 0.125, 0.2088], ["Si", 0.125, 0.875, 0.2088], ["Si", 0.375, 0.625, 0.2088], ["Si", 0.625, 0.375, 0.2088], ["Si", 0.875, 0.125, 0.2088], ["Si", 0.625, 0.875, 0.2088], ["Si", 0.875, 0.625, 0.2088], ["Si", 0.0, 0.25, 0.167], ["Si", 0.25, 0.0, 0.167], ["Si", 0.0, 0.75, 0.167], ["Si", 0.25, 0.5, 0.167], ["Si", 0.5, 0.25, 0.167], ["Si", 0.75, 0.0, 0.167], ["Si", 0.5, 0.75, 0.167], ["Si", 0.75, 0.5, 0.167], ["Si", 0.125, 0.125, 0.1253], ["Si", 0.375, 0.375, 0.1253], ["Si", 0.125, 0.625, 0.1253], ["Si", 0.375, 0.875, 0.1253], ["Si", 0.625, 0.125, 0.1253], ["Si", 0.875, 0.375, 0.1253], ["Si", 0.625, 0.625, 0.1253], ["Si", 0.875, 0.875, 0.1253], ["Si", 0.0029, 0.996, 0.0829], ["Si", 0.252, 0.2544, 0.0838], ["Si", 0.9945, 0.5017, 0.0826], ["Si", 0.2522, 0.7542, 0.0827], ["Si", 0.4935, 0.0035, 0.0809], ["Si", 0.7557, 0.2483, 0.0851], ["Si", 0.4991, 0.5014, 0.0837], ["Si", 0.7492, 0.7518, 0.082], ["Si", 0.128, 0.38, 0.0432], ["Si", 0.3794, 0.1461, 0.0382], ["Si", 0.1364, 0.8841, 0.0386], ["Si", 0.3733, 0.6244, 0.0424], ["Si", 0.6315, 0.3753, 0.0456], ["Si", 0.8793, 0.1254, 0.043], ["Si", 0.6227, 0.8763, 0.0399], ["Si", 0.8734, 0.6281, 0.0379], ["Si", 0.0253, 0.2334, 0.0032], ["Si", 0.2408, 0.0401, 0.9968], ["Si", 0.0259, 0.7381, 0.0005], ["Si", 0.2259, 0.5262, 0.0002], ["Si", 0.5314, 0.2575, 0.9967], ["Si", 0.7253, 0.0385, 0.0013], ["Si", 0.5813, 0.737, 0.9846], ["Si", 0.7279, 0.5053, 0.9995], ["Al", 0.2237, 0.3508, 0.6239], ["Al", 0.9503, 0.6742, 0.5487], ["O", 0.9188, 0.1412, 0.674], ["Al", 0.357, 0.7731, 0.7898], ["O", 0.3057, 0.9868, 0.6692], ["O", 0.7848, 0.3261, 0.552], ["O", 0.5308, 0.236, 0.6926], ["O", 0.4207, 0.946, 0.5468], ["Al", 0.7399, 0.4816, 0.5454], ["Al", 0.307, 0.116, 0.6242], ["Ge", 0.2428, 0.9941, 0.7246], ["O", 0.5047, 0.9194, 0.8884], ["O", 0.0463, 0.4598, 0.8272], ["O", 0.0462, 0.2006, 0.8381], ["O", 0.0611, 0.3577, 0.908], ["O", 0.8243, 0.0735, 0.5943], ["O", 0.443, 0.4661, 0.4553], ["O", 0.5339, 0.0232, 0.4632], ["Al", 0.8438, 0.0378, 0.6454], ["Ge", 0.8979, 0.7204, 0.6456], ["Ge", 0.9027, 0.3846, 0.9256], ["O", 0.1312, 0.53, 0.7272], ["Ge", 0.5868, 0.1556, 0.6519], ["Ge", 0.6072, 0.4155, 0.7857], ["O", 0.9591, 0.9209, 0.8118], ["O", 0.6225, 0.108, 0.5456], ["Ge", 0.3569, 0.6153, 0.6304], ["Al", 0.5711, 0.481, 0.9334], ["O", 0.4393, 0.5118, 0.8983], ["Ge", 0.8962, 0.1476, 0.8656], ["Al", 0.2836, 0.4765, 0.9067], ["Al", 0.6823, 0.9617, 0.7199], ["O", 0.1268, 0.2608, 0.7328], ["Ge", 0.8629, 0.883, 0.4852], ["Al", 0.9333, 0.8737, 0.8645], ["O", 0.8382, 0.9474, 0.7378], ["O", 0.4763, 0.0803, 0.6183], ["O", 0.8647, 0.3693, 0.4304], ["Al", 0.1046, 0.8785, 0.7919], ["O", 0.094, 0.0147, 0.7062], ["O", 0.9493, 0.0161, 0.8896], ["Ge", 0.3959, 0.887, 0.9265], ["Al", 0.1048, 0.1777, 0.7835], ["O", 0.7505, 0.4473, 0.9519], ["O", 0.6804, 0.8136, 0.8197], ["Al", 0.5441, 0.9882, 0.575], ["Al", 0.3617, 0.3055, 0.8278], ["O", 0.8898, 0.5313, 0.5296], ["O", 0.2195, 0.9842, 0.5997], ["O", 0.1363, 0.7895, 0.6731], ["O", 0.9688, 0.8009, 0.9602], ["O", 0.0411, 0.5, 0.4593], ["O", 0.4484, 0.7089, 0.8343], ["O", 0.7944, 0.1044, 0.8272], ["Al", 0.1978, 0.7051, 0.7206], ["O", 0.6886, 0.036, 0.6698], ["O", 0.7868, 0.9962, 0.959], ["O", 0.3238, 0.636, 0.7608], ["Al", 0.7482, 0.6817, 0.7997], ["O", 0.5166, 0.6255, 0.6293], ["O", 0.3206, 0.6275, 0.6838], ["O", 0.7782, 0.6742, 0.7468], ["O", 0.382, 0.3417, 0.5317], ["O", 0.1, 0.6146, 0.5306], ["O", 0.5183, 0.3404, 0.9553], ["Ge", 0.0179, 0.4789, 0.6888], ["Al", 0.5406, 0.8476, 0.8422], ["O", 0.8158, 0.8018, 0.8931], ["Ge", 0.2396, 0.263, 0.5237], ["O", 0.216, 0.6991, 0.4561], ["O", 0.3329, 0.0029, 0.958], ["O", 0.6353, 0.5628, 0.8083], ["O", 0.2702, 0.3411, 0.8719], ["O", 0.6888, 0.2287, 0.4612], ["Al", 0.0097, 0.5868, 0.8595], ["O", 0.6188, 0.6201, 0.4298], ["O", 0.1269, 0.1352, 0.9831], ["O", 0.5898, 0.5773, 0.9824], ["O", 0.771, 0.7743, 0.4601], ["O", 0.9119, 0.5416, 0.9037], ["O", 0.7867, 0.0165, 0.4938], ["Ge", 0.1078, 0.3433, 0.8573], ["O", 0.4476, 0.9171, 0.8002], ["O", 0.9727, 0.6982, 0.6012], ["O", 0.2661, 0.8263, 0.9056], ["O", 0.7336, 0.6142, 0.5794], ["O", 0.1144, 0.1157, 0.4306], ["O", 0.4468, 0.1762, 0.8152], ["Al", 0.6526, 0.0963, 0.4883], ["O", 0.1875, 0.5809, 0.8791], ["O", 0.1241, 0.6305, 0.9871], ["O", 0.0643, 0.7935, 0.7468], ["O", 0.3613, 0.6089, 0.5242], ["Al", 0.379, 0.2503, 0.7058], ["O", 0.3631, 0.1087, 0.7374], ["O", 0.2199, 0.0992, 0.5191], ["O", 0.2198, 0.7969, 0.8181], ["O", 0.3524, 0.3957, 0.7299], ["Ge", 0.4744, 0.0649, 0.7794], ["O", 0.9104, 0.8126, 0.5291], ["Ge", 0.2661, 0.9683, 0.5439], ["O", 0.7116, 0.7511, 0.9616], ["O", 0.4664, 0.4274, 0.8205], ["O", 0.4617, 0.7709, 0.9571], ["Al", 0.0332, 0.4715, 0.5108], ["O", 0.8344, 0.2767, 0.8902], ["O", 0.6168, 0.0594, 0.7564], ["Al", 0.5171, 0.5657, 0.8519], ["Al", 0.7886, 0.6412, 0.8866], ["Al", 0.9718, 0.2238, 0.7142], ["Al", 0.4041, 0.553, 0.7232], ["O", 0.0944, 0.4147, 0.6476], ["Al", 0.9855, 0.8955, 0.7111], ["Ge", 0.6647, 0.6852, 0.7102], ["O", 0.9492, 0.6239, 0.6837], ["O", 0.2242, 0.3063, 0.7971], ["Ge", 0.2295, 0.6887, 0.5091], ["O", 0.2502, 0.2807, 0.4673], ["O", 0.6213, 0.1394, 0.9881], ["Ge", 0.2336, 0.867, 0.6395], ["O", 0.196, 0.8353, 0.5282], ["O", 0.308, 0.7562, 0.6099], ["O", 0.5969, 0.8285, 0.7129], ["O", 0.0403, 0.7517, 0.8656], ["O", 0.9354, 0.3127, 0.9726], ["O", 0.1079, 0.3497, 0.5332], ["Al", 0.862, 0.0321, 0.7851], ["O", 0.8581, 0.6333, 0.8357], ["O", 0.317, 0.4757, 0.6121], ["Ge", 0.4453, 0.4729, 0.5091], ["O", 0.2957, 0.8458, 0.739], ["O", 0.1748, 0.0269, 0.7803], ["O", 0.9028, 0.8803, 0.662], ["O", 0.732, 0.6981, 0.656], ["O", 0.9182, 0.377, 0.711], ["O", 0.9872, 0.9182, 0.4533], ["O", 0.5615, 0.5641, 0.7176], ["O", 0.9511, 0.1526, 0.7639], ["O", 0.6211, 0.8587, 0.5949], ["Ge", 0.7375, 0.1945, 0.5749], ["Al", 0.8254, 0.8504, 0.9452], ["Ge", 0.6357, 0.7053, 0.6067], ["O", 0.2917, 0.2387, 0.6615], ["Al", 0.2011, 0.7395, 0.8695], ["O", 0.2707, 0.4621, 0.9586], ["O", 0.2489, 0.229, 0.5883], ["O", 0.6445, 0.5721, 0.8899], ["Al", 0.1974, 0.3967, 0.7511], ["O", 0.5943, 0.4895, 0.5249], ["O", 0.6628, 0.2535, 0.6194], ["O", 0.3721, 0.8708, 0.4325]]}, "definitions": "The barrier for holes is the channel's valence edge less the insulator's, and that for electrons is the insulator's conduction edge less the channel's. By our own rule, the glass's valence edge passes over one filled level for every 20 anions, which in oxides usually puts it 0.2 to 0.7 eV under the highest, and with nitrogen can put it further. Its conduction edge passes over up to as many empty levels that are spread over fewer than ten atoms.", "run_times": ["r²SCAN and HSE06 on the channel's crystal in our DFT code (8 atoms): 26 s on 16 vCPUs (Intel Xeon).", "melt, quench and vibrations of the glass with PET-MAD, 6 runs (116 atoms): 2,377 to 3,209 s each on 4 vCPUs (AMD EPYC).", "r²SCAN relaxation of the glass in our DFT code, 6 runs (116 atoms): 170 to 387 s each on 16 vCPUs (AMD EPYC, Intel Xeon).", "levels of the glass in our DFT code, once with HSE06 and twice with dielectric-dependent PBE0, 6 runs (116 atoms): 204 to 743 s each on 16 vCPUs (AMD EPYC, Intel Xeon).", "melt and quench of the insulator on the channel with PET-MAD, 10 runs (239 atoms): 960 to 1,611 s each on 16 vCPUs (AMD EPYC, Intel Xeon).", "r²SCAN relaxation of the stack in our DFT code, 10 runs (239 atoms): 114 to 438 s each on 16 vCPUs (AMD EPYC, Intel Xeon)."]}